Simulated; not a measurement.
{"formula": "Au4Sb", "space_group": "Imma", "property": "relaxed structure and formation energy", "method": {"name": "r²SCAN", "program": "our DFT code", "known_error": "On compounds other than oxides and halides in our tests, it missed measured formation enthalpies by 0.06 eV per atom and volumes by 1.6% on average. Its competing phases and elements may have used any of our builds. Put on one zero, their energies agreed within 0.13 meV per atom in nine of ten, but about one magnetic run in fifty ended in another state."}, "notes": ["A learned potential took the relaxation's first steps, and DFT finished it. No distortion of lower symmetry was looked for, except any that an order of spins or orbitals brings, so the crystal may be unstable against one.", "The values with spin–orbit coupling rest on a further run, with no atom moved. All the others leave it out. In our tests on six compounds, our DFT code and VASP differed by 0.01 eV per atom on average in the coupling's effect on the formation energy.", "The hull is built from a list of measured and predicted phases of these elements, in the same method. Most of those were relaxed by a learned potential and then loosely by DFT, which in a few left the potential's cell as it was.", "In our tests the cohesive energies of 22 transition metals missed by 0.4 eV per atom on average, and a compound carries its elements' errors in proportion.", "The states at the Fermi level are averaged over about 0.1 eV.", "A label such as Au1 counts that element's sites, in the structure's order.", "The formation energy is relative to fcc Au and rhombohedral Sb."], "values": {"formation_energy_eV_per_atom": 0.118, "energy_above_hull_meV_per_atom": 136, "cohesive_energy_eV_per_atom": 3.13, "band_gap_eV": 0.0, "states_at_fermi_level_per_eV_per_atom": 0.3, "unenhanced_sommerfeld_coefficient_mJ_per_K2_per_mol_of_atoms": 0.71, "density_g_per_cm3": 15.57, "volume_Å3_per_atom": 19.4, "magnetic_order": "none", "formation_energy_with_spin_orbit_eV_per_atom": 0.132, "band_gap_with_spin_orbit_eV": 0.0, "states_at_fermi_level_with_spin_orbit_per_eV_per_atom": 0.31, "dimensions_of_bonding": 3, "is_polar": false, "nearest_neighbours_Å": {"Au–Au": 2.8, "Au–Sb": 2.94}, "neighbours": {"Au1": "8 Au (2 at 2.80, 2 at 2.89 and 4 at 3.28 Å) and 4 Sb at 3.03 Å [cuboctahedron]", "Au2": "3 Sb (2 at 2.94 and 1 at 3.04 Å) and 10 Au (4 at 2.94, 2 at 2.96 and 4 at 3.28 Å)", "Au3": "8 Au at 2.80 to 2.96 Å and 3 Sb (2 at 3.16 and 1 at 3.43 Å)", "Sb": "13 Au at 2.94 to 3.43 Å"}, "shortest_distances_of_other_pairs_Å": {"Sb–Sb": 3.83}, "lowest_mixture_of_other_formulas": [{"formula": "Au", "share_of_atoms": 0.7}, {"formula": "AuSb2", "space_group": "Pa-3", "share_of_atoms": 0.3, "formation_energy_eV_per_atom": -0.059, "structure_is_from": "the Materials Project"}], "energy_above_that_mixture_meV_per_atom": 136}, "structure": {"cell": {"a": 4.686, "b": 5.778, "c": 14.335}, "sites": [["Au", "4a", 0, 0, 0], ["Au", "4e", 0, 0.25, 0.3758], ["Au", "8h", 0, 0.0004, 0.8045], ["Sb", "4e", 0, 0.25, 0.5877]], "relaxed_in": "r²SCAN", "before_relaxation": {"source": "a calculated one from the Alexandria database", "space_group": "Imma", "cell": {"a": 4.737, "b": 5.819, "c": 14.46}, "sites": [["Au", "4a", 0, 0, 0], ["Au", "4e", 0, 0.25, 0.376], ["Au", "8h", 0, 0.0012, 0.8045], ["Sb", "4e", 0, 0.25, 0.586]]}}, "notes_on_the_results": {"notes": ["Another structure of this formula, one from Alexandria in space group I4/m, lies 27 meV per atom below the crystal. That structure has a formation energy of 0.091 eV per atom and 19.0 Å³ per atom, and is listed with 5 atoms in its primitive cell. On its own mesh of k-points, that structure's gap is zero in r²SCAN.", "No lower state came from starting with parallel or opposed spins."]}, "run_times": {"relaxation_and_ground_state": ["The learned potential PET-MAD, first guess at the structure, which DFT may not use (10 atoms): 21 s on 4 vCPUs (AMD EPYC).", "Our DFT code, r²SCAN single point, 9 runs (10 atoms): from 18 s (240 k-points, light settings) to 47 s (480 k-points) on 4 vCPUs (Intel Xeon), summing to 5.0 min.", "Our DFT code, r²SCAN single point, 4 runs (20 atoms, spin-polarised, light settings): from 26 s (100 k-points) to 52 s (120 k-points) on 16 vCPUs (Intel Xeon), summing to 2.6 min.", "Our DFT code, r²SCAN relaxation (10 atoms, 200 k-points, 6 steps): 14 s on 16 vCPUs (Intel Xeon).", "Our DFT code, r²SCAN single point with band energies (10 atoms, 240 k-points, bands at 220 k-points): 20 s on 16 vCPUs (Intel Xeon).", "Our DFT code, r²SCAN single point with density of states (10 atoms, 135 k-points, 1,080-point k-mesh for the density of states): 21 s on 16 vCPUs (Intel Xeon).", "Our DFT code, r²SCAN+SOC single point with density of states (10 atoms, 135 k-points, 1,080-point k-mesh for the density of states): 43 s on 16 vCPUs (Intel Xeon).", "Together these used 89 vCPU-minutes."]}}